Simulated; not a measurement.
{"formula": "BaMgO2", "space_group": "Cmcm", "property": "point defect", "of": {"defect": "interstitial H"}, "method": {"name": "HSE06 supercell at one k-point, with the atoms held where r²SCAN left them after a search in PBEsol, and corrected for its size", "program": "VASP 6.6.1, with our DFT code for the band gap and the permittivities, and pydefect 0.10.1 for the correction", "known_error": "Hydrogen's levels were 0.09 eV from measured ones on average in eight semiconductors, though in wide gaps it came out deep where a shallow state is also seen."}, "notes": ["Charges from +1 to −1 were calculated, in a supercell of 48 atoms whose images lie 10.0 Å apart. There, at one mean-value k-point, away from Γ, VASP relaxed eleven defect structures with PBEsol, and then, with r²SCAN, the best at each charge that the defect held. A relaxation stops, often at its first step in the second functional, once it is predicted to gain under 4 meV more in the first or 8 meV in the second, and that gain is counted. One that runs out of steps may have up to 50 meV left. The size correction (after Kumagai and Oba) uses a static permittivity of 13 to 21 by axis.", "Only its likeliest places were calculated, so a lower one may have been missed. Only the nearest neighbours are listed, so longer bonds may be left out.", "The remaining notes are on the crystal's structure and ground state.", "The gap in r²SCAN is typically 20 to 30% too narrow, by our tests."], "caution": "Some of these results are doubtful; see the notes after them.", "structure": {"cell": {"a": 3.484, "b": 12.075, "c": 5.985}, "sites": [["Ba", "4c", 0, 0.3717, 0.25], ["Mg", "4c", 0, 0.1039, 0.25], ["O", "4a", 0, 0, 0], ["O", "4c", 0, 0.6887, 0.25]], "relaxed_in": "r²SCAN", "starting_structure": "a calculated one from the Open Quantum Materials Database"}, "values": {"host_band_gap_eV": 4.68, "stable_charges": [1, -1], "transition_levels": [{"charges": "+1/-1", "above_valence_band_eV": 3.58, "below_conduction_band_eV": 1.11}]}, "ground_state": {"method": "r²SCAN", "program": "our DFT code", "energy_above_hull_meV_per_atom": 72, "magnetic_order": "none"}, "notes_on_the_results": {"notes": ["VASP then ran HSE06 on three of the defect's structures and on the perfect cell, with the atoms held. Those are the states that were stable in r²SCAN or might become so, and the hybrid hasn't tested any other charge. The valence-band top is the perfect cell's highest level, moved by r²SCAN's step from its k-point to the true top, and the gap of 4.7 eV is HSE06's by our DFT code.", "As the Fermi level rises through the gap, the defect's charge goes from +1 to −1. (+1/−1) lies 3.58 eV above the valence-band top and 1.11 eV below the conduction-band bottom. It takes more than one electron at once (negative U), and there the charge 0 lies 0.88 eV higher.", "Counting from the valence-band top, the study from r²SCAN's energies, in the same gap, has (+1/−1) at 3.52 eV.", "At a charge of +1, it has 1 O at 1.01 Å. At a charge of −1, it has 1 Mg at 1.81 Å and 3 Ba at 2.43 to 2.49 Å.", "HSE06 often makes so wide a gap too narrow, by a few tenths of an eV or, in the widest, by over 2 eV, so levels may lie further from one edge or both than is given, and one just inside the true gap may be missed.", "The remaining notes are on the crystal's structure and ground state.", "The crystal's relaxation began in space group Pnma with 16 atoms in the primitive cell, and ended within 0.03 Å of the higher symmetry of space group Cmcm.", "Another structure of this formula, one from the Materials Project in space group P3_121, lies 17 meV per atom below the crystal."]}, "run_times": {"this_property": ["Our DFT code, r²SCAN single point (8 atoms, 80 k-points): 7 s on 4 vCPUs (Intel Xeon).", "Our DFT code, HSE06 single point with band energies (8 atoms, 48 k-points, bands at 1 k-point): 15 s on 16 vCPUs (Intel Xeon).", "Our DFT code, r²SCAN single point with band energies (8 atoms, 162 k-points, bands at 4 k-points): 9 s on 4 vCPUs (Intel Xeon).", "Our DFT code, r²SCAN DFPT Γ-point phonons, permittivity and Born charges with their ground state (8 atoms, 80 k-points, further k-points of its own for the field's response): 12 s on 16 vCPUs (AMD EPYC).", "pydefect, finite-size charge corrections, 14 runs: 1 to 3 s each on 4 vCPUs, summing to 23 s.", "Its runs, timed or not, include those on the perfect crystal, and the semilocal search for the defect's structures."]}}